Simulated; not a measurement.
{"formula": "RbCrMo2O8", "space_group": "P-3m1", "property": "orbital make-up of the electronic states", "method": {"name": "r²SCAN+U (U = 1 eV on Cr and 2.7 eV on Mo), with Löwdin's projections of the states", "program": "our DFT code", "known_error": "In our tests on eleven compounds of Cr to Ni, VASP's U, which acts on other orbitals than our DFT code's, gave the d states 1 to 9 points more of the valence edge, in one made the lowest empty state another band's, and moved the d states' centre up by up to 0.4 eV and the anion's p down by up to 0.6 in the five where those were compared, while another choice of orbitals often changes a share by 10 to 60% of itself."}, "notes": ["Our DFT code projects the states on free atoms' orbitals, made orthogonal by Löwdin's method, and our own script averages over energy, so counts and shares are approximate.", "A shell's centre is the mean energy of the middle 80% of its filled states, over all its element's atoms, and its marks are the means around their 10% and 90% points. Its count includes its share of the bonds, so a formally empty shell has one too.", "What a shell has below the lowest energy that is counted, as in the 2s bands of N, O and F, is left out, so its count can be short.", "Energies are from the valence-band top, and states are counted down to −12 eV, or −17 for Rb 4p. A shell may have gaps between its marks, so its centre is a mean and needn't be a level. Weight in a distant band can pull a mark far out, and the centre too.", "The U lowers the filled states of the shell that it acts on and raises the empty ones, so these figures depend on its size.", "The shares of the highest filled and the lowest empty state are means over any states that are degenerate with them. Those within 0.3 eV can differ, since a flatter band nearby can outweigh that state.", "The rest of the states lies in shells that aren't named, such as most elements' outer s, or in no orbital, as between the atoms. Most metals' empty p shells aren't projected on, so their neighbours' counts and shares take in part of that weight.", "These states are calculated without spin–orbit coupling, which would split Rb 4p.", "The remaining notes are on the crystal's structure and ground state.", "In our tests on oxides, the gap in r²SCAN with a U missed measured ones by 0.5 eV on average, and was about as often too wide as too narrow.", "r²SCAN+U can choose the wrong magnetic order, or give one to a crystal that really has none."], "values": {"filled_shells": {"Rb 4p": {"electrons_per_atom": 6.0, "centre_eV": -8.87, "lower_mark_eV": -8.9, "upper_mark_eV": -8.7}, "Cr 3d": {"electrons_per_atom": 4.0, "centre_eV": -2.2, "lower_mark_eV": -5.1, "upper_mark_eV": -0.1}, "Mo 4d": {"electrons_per_atom": 3.4, "centre_eV": -4.43, "lower_mark_eV": -5.4, "upper_mark_eV": -3.0}, "O 2p": {"electrons_per_atom": 4.8, "centre_eV": -2.85, "lower_mark_eV": -5.1, "upper_mark_eV": -1.2}}, "shares_within_0.3_eV_of_the_valence_band_top_percent": {"Cr 3d": 55, "O 2p": 38, "Mo 4d": 3, "the rest": 3}, "shares_within_0.3_eV_of_the_conduction_band_bottom_percent": {"Cr 3d": 40, "Mo 4d": 33, "O 2p": 16, "the rest": 10}, "shares_of_the_highest_filled_state_percent": {"Cr 3d": 55, "O 2p": 40, "Mo 4d": 2, "the rest": 3}, "shares_of_the_lowest_empty_state_percent": {"Cr 3d": 39, "Mo 4d": 39, "O 2p": 15, "the rest": 8}}, "structure": {"cell": {"a": 5.664, "c": 7.447}, "sites": [["Rb", "1a", 0, 0, 0], ["Cr", "1b", 0, 0, 0.5], ["Mo", "2d", "1/3", "2/3", 0.2709], ["O", "2d", "1/3", "2/3", 0.0395], ["O", "6i", 0.161, 0.839, 0.3447]], "relaxed_in": "r²SCAN+U (U = 1 eV on Cr and 2.7 eV on Mo)", "starting_structure": "a calculated one from the Open Quantum Materials Database"}, "ground_state": {"method": "r²SCAN+U", "program": "our DFT code", "energy_above_hull_meV_per_atom": 0, "magnetic_order": "antiferromagnetic"}, "notes_on_the_results": {"notes": ["The highest energy at which Rb 4p holds most of the states is −8.79 eV, and the next band begins 2.90 eV above that."]}, "run_times": {"this_property": ["Our DFT code, r²SCAN+U single point with density of states (24 atoms, 5×5×5 k-mesh, 12×12×12 k-mesh for the density of states, spin-polarised): 5.1 min on 16 vCPUs (Intel Xeon)."]}}